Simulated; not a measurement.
{"material": "amorphous H₃₈C₃₁Si₃₁ at 1.929 g/cm³", "family": "covalent amorphous films", "design": {"base": "C", "second": "H", "second_percent": 38, "third": "Si", "third_percent": 31, "fourth": null, "fourth_percent": 0, "packing": 86}, "nominal_atomic_percent": {"C": 31.0, "H": 38.0, "Si": 31.0}, "method": "One cell of this glass, which learned potentials quenched from the melt and DFT then relaxed. One cell's values scatter about the glass's. Springs hindered gas molecules from forming while it was hot, and where there is Si they also hinder any O from bonding to C or H. The density is an input. So fast a quench leaves far more dangling bonds than a real film has, and the composition may really crystallise or unmix. VASP then calculated the cells in r²SCAN+rVV10 at one k-point, without spin. A learned potential proposes how the ions follow a strain or a field, and directions in which it slides are pinned. That can leave one cell's modulus a fifth too high. The moduli are Voigt's averages, an upper bound. Neighbours are counted within 0.4 Å of the sum of their covalent radii but not across four-membered rings, and their means are over the atoms other than hydrogen. The mean bond length averages each kind of bond's median, and leaves out bonds to hydrogen. The formation energy is from the elements' crystals and molecules, with no correction. The electrons' responses are plain r²SCAN's. The spectrum is of independent electrons on a finer mesh, with the empty bands raised by HSE06's shift. The index is at 633 nm, from ε∞ in a finite field, with that spectrum's dispersion.", "check_against_measurements": {"summary": "Against measurements on deposited films, at their measured densities, this method's mean error, and its root-mean-square error in a change, were: Young's modulus 15% high and 31% (9 cases, and 4 with no value); index 31% high and 76% (10 cases, and 7 with no value); dielectric constant κ 4% low and 23% (13 cases, and 1 with no value). Over amorphous materials of all sorts, they were 1% high and 2% for 50 bond lengths, and 1% high and 13% for 53 coordination numbers. The index did no better than predicting no change. No formation energy or thermal conductivity was compared.", "properties": {"Young's modulus": {"bar": "missed, with an error in a change of 31%, against a bar of 22% and 143% for predicting no change", "least_change_taken_as_resolved": "37%"}, "dielectric constant κ": {"bar": "missed, with an error in a change of 23%, against a bar of 15% and 40% for predicting no change", "least_change_taken_as_resolved": "27%"}, "mean bond length": {"bar": "missed, with an error in a change of 2.7% among films, against a bar of 2% and 22% for predicting no change", "least_change_taken_as_resolved": "4%"}, "mean coordination number": {"bar": "missed, with an error in a change of 13% (15% among films), against a bar of 10% and 69% for predicting no change", "least_change_taken_as_resolved": "17%"}}, "failed": {"refractive index": "an error in a change of 76%, against a bar of 3.5% and 18% for predicting no change"}}, "atoms_in_the_cell": {"C": 42, "H": 52, "Si": 42}, "density_g_per_cm3": 1.929, "youngs_modulus_gpa": 110.129, "mean_coordination": 3.976, "mean_bond_length_angstrom": 1.903, "formation_energy_ev_per_atom": -0.011, "pressure_gpa": -2.927, "bulk_modulus_gpa": 59.56, "shear_modulus_gpa": 46.202, "failures": [], "structure_from_the_learned_potential": {"cubic_cell_side_angstrom": 11.434, "positions_angstrom": {"C": [[1.899, 3.376, 2.868], [6.71, 6.926, 5.399], [8.786, 4.862, 4.093], [6.539, 1.374, 7.116], [4.191, 8.143, 7.183], [8.076, 1.598, 4.238], [8.084, 3.379, 9.427], [4.987, 3.668, 8.389], [10.982, 8.321, 7.957], [11.177, 10.545, 10.372], [2.945, 5.392, 4.95], [11.42, 4.631, 5.128], [8.377, 0.329, 10.313], [1.501, 4.871, 0.077], [9.073, 5.938, 7.132], [5.4, 1.024, 9.637], [10.838, 2.342, 10.952], [8.654, 3.765, 1.214], [10.699, 7.432, 4.993], [4.225, 2.793, 5.13], [3.501, 5.677, 9.306], [9.626, 0.537, 1.547], [10.85, 5.097, 9.346], [1.474, 1.17, 5.087], [1.412, 6.511, 7.25], [3.57, 0.053, 7.089], [11.021, 5.846, 2.252], [2.037, 1.364, 9.654], [6.69, 4.352, 6.127], [4.007, 5.645, 6.081], [8.66, 8.094, 9.6], [0.975, 7.38, 10.546], [0.432, 11.36, 7.517], [3.789, 7.12, 0.489], [2.401, 9.789, 9.0], [5.977, 4.896, 11.226], [6.513, 6.38, 8.589], [3.658, 2.999, 11.216], [10.739, 2.746, 3.002], [1.656, 9.368, 5.847], [1.772, 2.836, 9.167], [4.196, 4.536, 2.057]], "H": [[5.935, 1.923, 6.385], [8.402, 11.233, 9.347], [6.309, 0.484, 0.72], [3.922, 0.223, 4.354], [11.334, 0.881, 7.588], [9.007, 10.467, 3.716], [2.134, 9.083, 4.901], [8.363, 6.467, 1.84], [6.03, 6.748, 2.008], [4.274, 7.935, 11.372], [6.018, 2.473, 1.263], [7.37, 6.347, 9.256], [6.137, 4.893, 3.417], [10.693, 8.563, 2.461], [2.009, 9.624, 0.249], [7.777, 10.779, 5.769], [7.706, 8.616, 9.646], [9.909, 1.574, 8.551], [1.352, 7.675, 3.148], [7.354, 3.509, 6.306], [8.993, 9.554, 0.513], [1.19, 0.564, 0.661], [10.561, 0.244, 2.055], [5.91, 10.266, 8.021], [3.287, 7.576, 1.35], [4.3, 7.839, 4.417], [4.939, 8.409, 7.93], [9.413, 8.743, 10.037], [7.079, 11.175, 2.543], [5.155, 2.429, 4.667], [1.109, 1.898, 5.827], [3.39, 9.739, 9.49], [6.304, 10.065, 10.706], [3.67, 0.217, 0.186], [7.816, 3.371, 1.812], [1.154, 0.667, 2.491], [9.279, 0.994, 6.612], [8.566, 5.651, 10.848], [9.426, 10.456, 8.13], [1.406, 2.853, 8.142], [1.944, 3.833, 6.767], [7.273, 7.81, 5.098], [10.327, 5.482, 10.259], [8.418, 8.57, 6.946], [7.062, 1.97, 4.023], [9.919, 3.406, 7.346], [11.128, 3.63, 5.485], [8.597, 7.259, 10.291], [9.933, 8.221, 5.03], [6.177, 7.411, 8.664], [10.862, 10.732, 4.982], [2.747, 6.305, 4.374]], "Si": [[11.32, 7.45, 3.222], [10.827, 10.156, 8.508], [9.549, 10.833, 0.009], [6.57, 0.098, 10.761], [10.008, 2.377, 1.234], [5.116, 3.519, 0.744], [0.498, 3.782, 10.229], [7.229, 5.95, 6.922], [1.509, 5.053, 6.069], [9.183, 5.31, 2.268], [3.016, 9.57, 7.148], [4.901, 4.042, 6.488], [5.29, 0.181, 7.919], [0.599, 0.807, 10.774], [9.212, 3.027, 3.963], [5.34, 5.242, 9.434], [0.303, 4.33, 3.245], [0.994, 1.816, 3.388], [1.227, 9.285, 10.463], [9.236, 7.73, 7.854], [7.793, 4.411, 11.04], [7.003, 5.252, 4.541], [7.948, 0.794, 6.025], [3.343, 1.075, 5.431], [2.111, 0.098, 8.347], [0.325, 6.764, 8.813], [6.366, 2.455, 8.706], [3.25, 6.519, 7.61], [0.683, 10.989, 5.733], [3.379, 3.752, 9.415], [5.082, 5.965, 1.187], [2.561, 6.325, 10.757], [8.426, 0.161, 2.965], [3.434, 4.002, 3.774], [0.296, 6.151, 0.507], [9.949, 5.748, 5.411], [9.272, 1.939, 9.824], [9.423, 4.451, 8.277], [4.892, 7.25, 5.65], [2.627, 3.861, 1.163], [3.726, 1.281, 10.586], [0.517, 7.963, 6.397]]}}, "structure_relaxed_by_dft": {"cubic_cell_side_angstrom": 11.434, "positions_angstrom": {"C": [[1.924, 3.338, 2.89], [6.701, 6.922, 5.357], [8.818, 4.884, 4.071], [6.548, 1.377, 7.122], [4.209, 8.15, 7.181], [8.075, 1.632, 4.232], [8.07, 3.382, 9.425], [4.984, 3.683, 8.394], [10.976, 8.329, 7.948], [11.179, 10.543, 10.373], [2.948, 5.396, 4.939], [11.434, 4.546, 5.223], [8.376, 0.332, 10.313], [1.411, 4.843, 0.071], [9.056, 5.947, 7.117], [5.399, 1.045, 9.649], [10.834, 2.35, 10.945], [8.692, 3.825, 1.207], [10.74, 7.406, 5.022], [4.233, 2.8, 5.145], [3.475, 5.691, 9.338], [9.621, 0.557, 1.533], [10.865, 5.046, 9.222], [1.482, 1.167, 5.102], [1.428, 6.515, 7.243], [3.578, 0.067, 7.09], [11.203, 5.822, 2.407], [2.033, 1.364, 9.66], [6.689, 4.356, 6.103], [4.008, 5.656, 6.077], [8.673, 8.101, 9.606], [0.959, 7.375, 10.489], [0.424, 11.357, 7.513], [3.703, 7.08, 0.53], [2.407, 9.812, 8.995], [5.964, 4.908, 11.228], [6.515, 6.384, 8.583], [3.631, 3.012, 11.215], [10.749, 2.743, 3.009], [1.665, 9.366, 5.858], [1.76, 2.826, 9.146], [4.184, 4.532, 2.057]], "H": [[5.95, 1.933, 6.393], [8.399, 11.246, 9.34], [6.325, 0.506, 0.739], [3.939, 0.231, 4.346], [11.331, 0.885, 7.588], [9.082, 10.517, 3.757], [2.153, 9.07, 4.918], [8.518, 6.584, 1.883], [6.024, 6.756, 2.002], [4.12, 7.936, 11.41], [6.031, 2.485, 1.239], [7.387, 6.3, 9.234], [6.171, 4.834, 3.366], [10.733, 8.511, 2.484], [2.017, 9.608, 0.232], [7.607, 10.783, 5.642], [7.703, 8.595, 9.676], [9.911, 1.594, 8.547], [1.435, 7.779, 3.248], [7.343, 3.509, 6.308], [8.988, 9.546, 0.516], [1.16, 0.582, 0.694], [10.575, 0.295, 2.028], [5.903, 10.27, 8.045], [3.209, 7.495, 1.423], [4.284, 7.866, 4.414], [4.958, 8.437, 7.919], [9.422, 8.776, 10.018], [7.109, 11.146, 2.574], [5.176, 2.448, 4.693], [1.127, 1.888, 5.859], [3.401, 9.794, 9.487], [6.289, 10.07, 10.72], [3.671, 0.213, 0.19], [7.854, 3.474, 1.851], [1.126, 0.613, 2.527], [9.271, 0.821, 6.568], [8.536, 5.687, 10.76], [9.413, 10.47, 8.145], [1.393, 2.823, 8.117], [2.071, 3.847, 6.808], [7.269, 7.81, 5.065], [10.314, 5.408, 10.145], [8.397, 8.571, 6.934], [7.055, 1.987, 4.001], [9.717, 3.357, 7.225], [11.168, 3.556, 5.627], [8.681, 7.264, 10.306], [9.964, 8.189, 5.066], [6.218, 7.428, 8.672], [10.878, 10.726, 4.949], [2.743, 6.304, 4.352]], "Si": [[11.416, 7.439, 3.271], [10.82, 10.16, 8.513], [9.552, 10.825, 0.009], [6.568, 0.104, 10.773], [10.018, 2.402, 1.234], [5.097, 3.526, 0.731], [0.49, 3.791, 10.21], [7.219, 5.958, 6.897], [1.539, 5.034, 6.098], [9.356, 5.396, 2.186], [3.021, 9.57, 7.16], [4.902, 4.059, 6.498], [5.289, 0.195, 7.932], [0.592, 0.806, 10.782], [9.198, 3.074, 3.926], [5.32, 5.263, 9.44], [0.35, 4.31, 3.329], [0.987, 1.799, 3.398], [1.241, 9.242, 10.446], [9.232, 7.736, 7.846], [7.795, 4.449, 11.031], [7.027, 5.243, 4.499], [7.915, 0.765, 5.983], [3.356, 1.079, 5.433], [2.107, 0.109, 8.344], [0.328, 6.752, 8.802], [6.373, 2.472, 8.712], [3.25, 6.525, 7.636], [0.691, 10.981, 5.728], [3.357, 3.77, 9.412], [5.057, 5.977, 1.184], [2.447, 6.302, 10.799], [8.456, 0.178, 2.976], [3.45, 3.992, 3.767], [11.378, 6.043, 0.473], [9.97, 5.715, 5.409], [9.267, 1.948, 9.831], [9.402, 4.432, 8.221], [4.89, 7.257, 5.634], [2.574, 3.878, 1.156], [3.721, 1.29, 10.598], [0.525, 7.953, 6.405]]}}, "run_times": ["melt and quenches on learned NEPs in LAMMPS, and an anneal on PET-MAD-S 1.6, 6 runs (136 to 138 atoms): 5,740 to 8,972 s each on 4 vCPUs (AMD EPYC).", "r²SCAN+rVV10 relaxation in VASP, 6 runs (136 to 138 atoms): 414 to 1,141 s each on 16 vCPUs (AMD EPYC, Intel Xeon).", "r²SCAN response to a field in VASP, 3 runs (136 to 138 atoms): 1,172 to 1,485 s each on 16 vCPUs (AMD EPYC, Intel Xeon).", "r²SCAN+rVV10 force constants in VASP, 2 runs (136 atoms): 523 to 644 s each on 16 vCPUs (AMD EPYC, Intel Xeon).", "r²SCAN+rVV10 elastic constants in VASP, 6 runs (136 to 138 atoms): 794 to 1,250 s each on 16 vCPUs (AMD EPYC, Intel Xeon).", "HSE06 levels in VASP, 4 runs (136 to 138 atoms): 56 to 602 s each on 16 vCPUs (AMD EPYC).", "r²SCAN optical spectrum in VASP, 4 runs (136 to 138 atoms): 377 to 577 s each on 16 vCPUs (AMD EPYC, Intel Xeon).", "r²SCAN response to a field in VASP, with no result: 89 s on 16 vCPUs (AMD EPYC).", "r²SCAN response to a field in VASP (again, by damped steps, as the Born charges had missed their sum rule) (138 atoms): 1,313 s on 16 vCPUs (AMD EPYC).", "r²SCAN+rVV10 force constants in VASP, with no result: 1,030 s on 16 vCPUs (AMD EPYC)."]}